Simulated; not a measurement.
{"formula": "Hf4NiPd", "space_group": "P4/mcc", "property": "relaxed structure and formation energy", "method": {"name": "r²SCAN", "program": "dft", "known_error": "On alloys and other crystals with few anions or none in our tests, it missed measured formation enthalpies by 0.05 eV per atom and volumes by 1.5% on average. Its competing phases and elements may have used any of our builds. Put on one zero, their energies agreed within 0.13 meV per atom in nine of ten, but about one magnetic run in fifty ended in another state."}, "notes": ["A learned potential took the relaxation's first steps, and DFT finished it. No distortion of lower symmetry was looked for, except any that an order of spins or orbitals brings, so the crystal may be unstable against one.", "The values with spin–orbit coupling rest on a further run, with no atom moved. All the others leave it out.", "The hull is built from a list of measured and predicted phases of these elements, in the same method. Most of those were relaxed by a learned potential and then loosely by DFT, which in a few left the potential's cell as it was.", "In our tests the cohesive energies of 22 transition metals missed by 0.4 eV per atom on average, and a compound carries its elements' errors in proportion.", "The states at the Fermi level are averaged over about 0.1 eV.", "The formation energy is relative to hcp Hf, ferromagnetic fcc Ni and fcc Pd (ferromagnetic in r²SCAN, unlike the real metal; the moments lower that metal by about 10 meV per Pd atom).", "Our list of phases has no other structure of this formula, so none was compared."], "values": {"formation_energy_eV_per_atom": -0.389, "energy_above_hull_meV_per_atom": 35, "cohesive_energy_eV_per_atom": 6.09, "band_gap_eV": 0.0, "states_at_fermi_level_per_eV_per_atom": 0.65, "unenhanced_sommerfeld_coefficient_mJ_per_K2_per_mol_of_atoms": 1.52, "density_g_per_cm3": 13.05, "volume_Å3_per_atom": 18.64, "magnetic_order": "none", "formation_energy_with_spin_orbit_eV_per_atom": -0.394, "band_gap_with_spin_orbit_eV": 0.0, "states_at_fermi_level_with_spin_orbit_per_eV_per_atom": 0.61, "dimensions_of_bonding": 3, "is_polar": false, "nearest_neighbours_Å": {"Ni–Ni": 2.66, "Pd–Pd": 2.66, "Hf–Ni": 2.71}, "neighbours": {"Hf": "2 Ni at 2.71 Å, 2 Pd at 2.84 Å and 11 Hf at 2.97 to 3.55 Å", "Ni": "2 Ni at 2.66 Å and 8 Hf at 2.71 Å", "Pd": "2 Pd at 2.66 Å and 8 Hf at 2.84 Å"}, "lowest_mixture_of_other_formulas": [{"formula": "Hf2Pd", "space_group": "I4/mmm", "share_of_atoms": 0.5, "formation_energy_eV_per_atom": -0.514, "structure_is_from": "the Materials Project"}, {"formula": "HfNi", "space_group": "Cmcm", "share_of_atoms": 0.333, "formation_energy_eV_per_atom": -0.5, "structure_is_from": "the Materials Project"}, {"formula": "Hf", "share_of_atoms": 0.167}], "energy_above_that_mixture_meV_per_atom": 35}, "structure": {"cell": {"a": 6.49, "c": 5.311}, "sites": [["Hf", "8m", 0.1527, 0.3297, 0], ["Ni", "2a", 0, 0, 0.25], ["Pd", "2c", 0.5, 0.5, 0.25]], "relaxed_in": "r²SCAN", "before_relaxation": {"source": "a calculated one from the Alexandria database", "space_group": "P4/mcc", "cell": {"a": 6.523, "c": 5.334}, "sites": [["Hf", "8m", 0.1528, 0.33, 0], ["Ni", "2a", 0, 0, 0.25], ["Pd", "2c", 0.5, 0.5, 0.25]]}}, "notes_on_the_results": {"notes": ["No lower state came from starting with parallel spins."]}, "run_times": {"relaxation_and_ground_state": ["The learned potential PET-OMat, first guess at the structure, which DFT may not use (12 atoms): 7 s on 4 vCPUs (AMD EPYC).", "r²SCAN single point, 5 runs (12 atoms): from 12 s (144 k-points, light settings) to 37 s (144 k-points, spin-polarised, light settings) on 4 vCPUs (AMD EPYC), summing to 2.0 min.", "r²SCAN relaxation (12 atoms, 160 k-points, 5 steps): 14 s on 16 vCPUs (Intel Xeon).", "r²SCAN single point with band energies (12 atoms, 180 k-points, bands at 118 k-points): 13 s on 16 vCPUs (Intel Xeon).", "r²SCAN single point with density of states (12 atoms, 108 k-points, 864-point k-mesh for the density of states): 22 s on 16 vCPUs (Intel Xeon).", "r²SCAN+SOC single point with density of states (12 atoms, 108 k-points, 864-point k-mesh for the density of states): 49 s on 16 vCPUs (Intel Xeon).", "Together these used 35 vCPU-minutes."]}}